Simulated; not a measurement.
{"formula": "SrPtAs", "space_group": "P6_3/mmc", "property": "electron–phonon coupling and superconductivity", "method": {"name": "Harmonic phonons and their coupling to the electrons by linear response in r²SCAN, without spin–orbit coupling, and then the isotropic Eliashberg equations, with an assumed μ* of 0.13, the conventional value (arXiv:cond-mat/9604124), which we take at the phonons' root mean square energy", "program": "dft", "known_error": "In our tests on 39 superconductors it gave 0.3 to 5.5 times the measured transition temperature, and typically 1.3 times, on 20 its λ was typically 1.5 times the value inferred from experiment, and a few metals that hardly superconduct, or don't, got transitions of up to 12 K."}, "notes": ["The mesh of phonons stands for a supercell 13 Å wide. The electrons' smearing of 0.4 eV, with which the phonons were calculated, can hide a weak charge-density wave. For the sums over the Fermi surface, the phonons and their coupling were interpolated onto a much denser mesh.", "Spin–orbit coupling is left out, which may matter with Pt.", "Our own script gets the gap at 0 K, which is Δ and not 2Δ, from the isotropic transition by Mitrović's fit, the coherence length from that gap, and the penetration depth from λ and the plasma energy, as means over directions for a crystal without defects.", "The remaining notes are on the crystal's structure and ground state.", "A real form can lie above another if it is made at high pressure or temperature. DFT can also misrank two forms, as r²SCAN puts rutile above anatase, and hcp Co above bcc."], "caution": "Some of these results are doubtful; see the notes after them.", "structure": {"cell": {"a": 4.264, "c": 9.022}, "sites": [["Sr", "2a", 0, 0, 0], ["Pt", "2c", "1/3", "2/3", 0.25], ["As", "2d", "1/3", "2/3", 0.75]], "relaxed_in": "r²SCAN", "starting_structure": "a calculated one from the Materials Project"}, "values": {"electron_phonon_coupling_lambda": 0.8, "lambda_by_the_element_that_moves": {"Sr": 0.16, "Pt": 0.4, "As": 0.25}, "three_lowest_branches_share_of_lambda_percent": 25, "most_strongly_coupled_share_of_the_zone_that_gives_half_of_lambda_percent": 34, "superconducting_temperature_K": 4.1, "superconducting_temperature_at_other_mu_star_K": {"0.10": 5.2, "0.16": 3.1}, "superconducting_temperature_anisotropic_K": 4.5, "superconducting_temperature_by_mcmillans_formula_K": 4.3, "superconducting_temperature_by_allen_and_dynes_formula_K": 4.4, "superconducting_gap_meV": 0.65, "gap_spread_percent": 42, "london_penetration_depth_nm": 55, "coherence_length_nm": 100, "sommerfeld_coefficient_with_phonon_enhancement_mJ_per_K2_per_mol_of_formula_units": 8.1, "states_of_both_spins_at_fermi_level_per_eV_per_atom": 0.64, "plasma_energy_eV": 4.8, "root_mean_square_fermi_speed_1e6_m_per_s": 0.57, "coupling_weighted_logarithmic_mean_phonon_energy_meV": 9.6, "coupling_weighted_root_mean_square_phonon_energy_meV": 11, "lambda_times_mean_square_phonon_energy_meV2": 100, "phonon_energy_below_which_half_of_lambda_lies_meV": 8.9, "highest_phonon_energy_meV": 28}, "measured": ["The measured superconducting critical temperature is 2.4 K, by magnetisation, on a polycrystal (Nishikubo et al., arXiv:1105.1848, 2011).", "The measured Sommerfeld coefficient is 7.31 mJ/K² per mole of formula units (quoted by Kudo et al., arXiv:1809.00756, 2018).", "A measured coefficient includes the enhancement of the electrons' mass by phonons and by spin fluctuations.", "Measured: Sommerfeld coefficient 2.44 mJ/(K² mol of atoms)."], "ground_state": {"method": "r²SCAN", "program": "dft", "energy_above_hull_meV_per_atom": 15, "magnetic_order": "none"}, "notes_on_the_results": {"notes": ["The anisotropic transition temperature is from equations that let the gap vary over the Fermi surface, and follow the density of states away from the Fermi level. At a quarter of that temperature, the middle 90% of the states at the Fermi level have gaps of 0.61 to 0.90 meV, a spread of 42% of their mean.", "With an eighth of the points on the mesh for the Fermi surface, λ comes out within 1%, and the transition within 0.1 K. The full mesh's density of states is within 3% of the converged one. The phonons' own mesh wasn't refined. At q = (0.5, 0, 0) and q = (0.5, 0, 0.5) in the reciprocal axes of the cell that is given, where a distortion would double the primitive cell, the phonons are merely interpolated, so an instability there could be missed.", "The remaining notes are on the crystal's structure and ground state.", "The crystal lies 15 meV per atom above another structure of this formula, one from Alexandria in space group I4_1md."]}, "run_times": {"this_property": ["r²SCAN single point, 2 runs (6 atoms): 5 s (81 k-points) and 19 s (864 k-points) on 4 vCPUs.", "r²SCAN relaxation (6 atoms, 324 k-points, 2 steps): 9 s on 4 vCPUs (AMD EPYC).", "r²SCAN DFPT electron–phonon coupling with its ground state, Boltzmann resistivity and Eliashberg equations (6 atoms, 486 k-points, 18-point q-mesh, 9,216-point fine k- and q-mesh): 6.7 min on 60 vCPUs (Intel Xeon).", "Together these used 6.8 vCPU-hours."]}}